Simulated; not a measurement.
{"formula": "La5GaSn2", "space_group": "I4/mcm", "property": "magnetic moments under pressure", "method": {"name": "r²SCAN, from cells of slightly less and more volume with the shape and atoms relaxed, at 0 K", "program": "dft", "known_error": "In our tests of r²SCAN on three strongly magnetic metals, the net moment's fall with pressure was within 12% of the measured one in two of them, but three times too small in YFe₂, and in 29 crystals whose d ln m/d ln V was 1 or more, another meta-GGA found no magnetic order in half, and typically differed by a factor of two in the rest."}, "notes": ["The values leave out spin–orbit coupling.", "The remaining notes are on the crystal's structure and ground state.", "r²SCAN can give a metal moments that are too large, or that the real one lacks, and can choose the wrong order."], "values": {"log_moment_slope_with_log_volume": 1.65, "hydrostatic_bulk_modulus_GPa": 39.3}, "structure": {"cell": {"a": 12.695, "c": 6.471}, "sites": [["La", "4b", 0, 0.5, 0.25], ["La", "16k", 0.081, 0.2098, 0], ["Ga", "4a", 0, 0, 0.25], ["Sn", "8h", 0.1604, 0.6604, 0]], "relaxed_in": "r²SCAN", "starting_structure": "a calculated one from the Alexandria database"}, "ground_state": {"method": "r²SCAN", "program": "dft", "energy_above_hull_meV_per_atom": 5, "magnetic_order": "ferromagnetic"}, "notes_on_the_results": {"notes": ["With 2% less and more volume (steps of 0.02 in ln V), and the shape and atoms relaxed, in the same magnetic order, the pressure changes by +0.80 and −0.77 GPa, which is a bulk modulus of 39.3 GPa. Each 1% of volume changes a by 0.17% and c by 0.66%.", "The integral of the spin density's size, which is 0.38 μB per atom, changes by −3.85% when squeezed and by +2.77% when stretched, so d ln m/d ln V is 1.65. The net moment changes by −0.103 and +0.066 μB per formula unit."]}, "run_times": {"this_property": ["r²SCAN relaxation in a fixed cell, 5 runs (16 atoms, 160 k-points, spin-polarised): from 23 s (1 step) to 1.8 min (3 steps) on 16 vCPUs, summing to 5.7 min."]}}